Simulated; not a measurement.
{"formula": "RbVCl5", "space_group": "Imm2", "property": "electric field gradients and quadrupole couplings", "method": {"name": "r²SCAN+U+rVV10 (U = 1 eV on V)", "program": "dft", "known_error": "In our tests on 74 crystals, none a known magnet or with a U, 83 quadrupole couplings lay typically 10% from the measured ones, but small ones can be far off, and in four salts with nearly degenerate d orbitals Fe's Mössbauer splittings were mostly 1.6 to 3 times too large."}, "notes": ["The gradients are for atoms at rest. Vzz is the tensor's principal value of largest size. A coupling is the size of eQVzz/h, for the isotope's tabulated quadrupole moment Q (Stone, IAEA, INDC(NDS)-0833, 2021). A site's number counts its element's sites in the structure's order.", "The gradients are those of the magnetic state, whose order, uneven filling of the orbitals or slight distortion can give a site a gradient or an asymmetry that the structure's symmetry forbids. Where it makes a site's atoms differ, the largest is given. An NQR line leaves out the hyperfine field of that order, which would split it.", "The remaining notes are on the crystal's structure and ground state.", "In our tests on five chlorides and bromides, the gap in r²SCAN with a U was up to 1.5 eV too narrow.", "r²SCAN+U+rVV10 can choose the wrong magnetic order, or give one to a crystal that really has none.", "A U can give moments to a compound with one d electron that really has none, as it does the metal SrVO₃, and VO₂, whose ions really pair."], "caution": "Some of these results are doubtful; see the notes after them.", "values": {"sites": {"Rb": {"Vzz_1e21_V_per_m2": -2.73, "asymmetry": 0.62, "isotope": "87Rb", "quadrupole_coupling_size_MHz": 8.83, "highest_NQR_line_MHz": 4.69}, "V": {"Vzz_1e21_V_per_m2": 9.44, "asymmetry": 0.72, "isotope": "51V", "quadrupole_coupling_size_MHz": 11.9, "highest_NQR_line_MHz": 2.41}, "Cl1": {"Vzz_1e21_V_per_m2": -15.2, "asymmetry": 0.69, "Vzz_axis": "along b", "isotope": "35Cl", "quadrupole_coupling_size_MHz": 30.0, "highest_NQR_line_MHz": 16.2}, "Cl2": {"Vzz_1e21_V_per_m2": 12.3, "asymmetry": 0.86, "Vzz_axis": "towards a neighbouring V", "isotope": "35Cl", "quadrupole_coupling_size_MHz": 24.2, "highest_NQR_line_MHz": 13.5}, "Cl3": {"Vzz_1e21_V_per_m2": 11.1, "asymmetry": 0.49, "Vzz_axis": "along b (towards a neighbouring V)", "isotope": "35Cl", "quadrupole_coupling_size_MHz": 22.0, "highest_NQR_line_MHz": 11.4}}}, "structure": {"cell": {"a": 7.287, "b": 10.558, "c": 6.103}, "sites": [["Rb", "2a", 0, 0, 0], ["V", "2b", 0, 0.5, 0.1643], ["Cl", "2b", 0, 0.5, 0.5262], ["Cl", "4c", 0.2258, 0, 0.5137], ["Cl", "4d", 0, 0.2832, 0.1687]], "relaxed_in": "r²SCAN+U+rVV10 (U = 1 eV on V)", "starting_structure": "a calculated one from the Alexandria database"}, "ground_state": {"method": "r²SCAN+U+rVV10", "program": "dft", "energy_above_hull_meV_per_atom": 125, "magnetic_order": "ferromagnetic", "kind_of_order_is_decided_in_this_method": false}, "notes_on_the_results": {"notes": ["By Löwdin's projections, Cl1's p orbital along the axis of Vzz holds 1.96 electrons, and the two across it 1.73 each on average; Cl2's p orbital along the axis of Vzz holds 1.64 electrons, and the two across it 1.87 each on average; Cl3's p orbital along the axis of Vzz holds 1.71 electrons, and the two across it 1.90 each on average. These counts move charge from anions to cations, so they compare only between sites with like neighbours, and to about 0.03 electron. In our tests such counts followed large changes of a gradient, but not always those of about 10%.", "Where the asymmetry is near 1, Vzz's sign and axis say little.", "The remaining notes are on the crystal's structure and ground state.", "The magnetic order is undecided, since the lowest states are too close to rank with confidence.", "The gap depends on the order: in r²SCAN+U+rVV10 and on the same k-points, another state, with opposed spins and no net moment, has a gap that is 0.06 eV wider.", "The electrons with a U may settle in several states, and this is the lowest that a search found in this cell."]}, "run_times": {"this_property": ["r²SCAN+U+rVV10 single point with electric field gradients (7 atoms, 6×6×6 k-mesh, spin-polarised): 18 s on 16 vCPUs (Intel Xeon).", "r²SCAN+U+rVV10 single point (7 atoms, 6×6×6 k-mesh, spin-polarised): 49 s on 16 vCPUs (Intel Xeon).", "Together these used 18 vCPU-minutes."]}}